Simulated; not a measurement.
{"material": "amorphous Co₆₆B₂₀P₁₄", "nominal_atomic_percent": {"B": 20.0, "Co": 66.0, "P": 14.0}, "how_its_cells_were_made": "The learned potential PET-OMat-S 1.0 cooled 4 melts of about 100 atoms (starting temperature 2300 to 2500 K) at 64 to 68 K/ps, with its pressure corrected to DFT's, to 45% of their starting temperature, and then to 300 K in a few ps. VASP, in r²SCAN at one k-point, with collinear spin from a ferromagnetic start, then relaxed each glass's atoms and volume at 0 K. So fast a quench leaves more disorder than a real glass has, and the composition may really crystallise or unmix.", "cell": "Number 4 of 4. One cell's values scatter about the glass's.", "atoms_in_the_cell": {"B": 20, "Co": 66, "P": 14}, "structure": {"method": "A learned potential's quench, relaxed in r²SCAN by VASP.", "cubic_cell_side_angstrom": 9.913, "positions_angstrom": {"B": [[4.89, 6.71, 2.21], [5.44, 4.98, 9.31], [6.4, 6.62, 9.03], [0.57, 0.13, 3.86], [3.48, 9.44, 3.07], [2.92, 2.27, 8.74], [3.15, 6.57, 2.59], [5.72, 5.09, 5.4], [0.43, 9.51, 5.67], [5.83, 2.19, 8.04], [8.73, 8.28, 8.28], [1.58, 4.16, 0.31], [3.58, 0.45, 1.45], [7.29, 0.73, 3.09], [3.28, 7.87, 5.54], [3.77, 5.54, 8.67], [6.7, 1.01, 9.06], [4.48, 6.44, 5.55], [1.87, 1.1, 7.6], [4.35, 6.22, 0.54]], "Co": [[9.6, 5.15, 6.79], [0.17, 5.8, 4.24], [4.3, 7.65, 8.97], [3.61, 4.23, 0.33], [0.51, 8.41, 0.46], [0.78, 7.47, 6.08], [2.89, 6.64, 7.16], [0.13, 3.25, 5.26], [4.03, 1.2, 7.31], [8.42, 2.31, 9.32], [6.76, 6.75, 3.03], [7.71, 4.71, 5.25], [4.49, 5.28, 3.6], [5.82, 3.11, 6.22], [2.53, 6.3, 4.56], [0.1, 5.64, 0.62], [1.99, 4.85, 2.21], [6.95, 1.07, 1.08], [3.86, 4.56, 5.97], [3.62, 8.2, 1.43], [2.41, 0.26, 9.45], [2.53, 9.19, 6.81], [3.52, 1.54, 3.25], [7.63, 5.09, 9.78], [2.36, 2.25, 1.1], [7.26, 1.11, 7.19], [4.35, 3.55, 8.09], [5.4, 5.81, 7.44], [8.09, 2.7, 3.49], [7.8, 6.57, 7.59], [0.02, 3.18, 1.22], [6.18, 1.28, 4.65], [4.49, 1.58, 9.83], [1.81, 4.73, 8.31], [5.98, 7.56, 0.8], [5.4, 9.78, 2.55], [8.49, 9.82, 9.58], [5.77, 2.52, 2.51], [7.73, 8.78, 1.87], [7.46, 3.91, 7.69], [9.84, 1.45, 6.9], [9.19, 0.57, 2.28], [4.8, 8.14, 6.75], [4.15, 9.88, 5.06], [6.49, 6.99, 5.5], [2.01, 8.74, 4.31], [6.61, 8.7, 8.42], [0.45, 9.35, 7.93], [2.48, 3.62, 4.26], [1.02, 1.94, 3.19], [7.06, 8.88, 4.14], [4.46, 7.79, 3.88], [2.36, 6.38, 0.18], [1.32, 7.32, 2.44], [2.23, 2.91, 6.8], [1.87, 1.13, 5.28], [8.26, 7.34, 0.01], [8.79, 0.75, 4.75], [6.1, 3.15, 9.76], [5.77, 4.99, 1.47], [0.36, 6.81, 8.44], [9.44, 8.32, 3.97], [0.97, 2.45, 8.93], [8.47, 8.79, 6.37], [1.72, 9.82, 2.09], [8.36, 4.9, 2.38]], "P": [[3.97, 2.27, 5.32], [9.0, 6.97, 2.19], [8.01, 2.59, 5.79], [7.65, 3.17, 1.3], [2.13, 8.11, 8.74], [3.81, 3.52, 2.38], [1.63, 4.97, 6.03], [0.4, 0.94, 0.44], [6.29, 9.45, 6.11], [8.62, 6.77, 5.49], [6.51, 4.4, 3.51], [5.27, 9.52, 0.24], [0.23, 3.96, 3.22], [9.53, 4.25, 8.79]]}}, "density": {"method": "The volume that VASP's r²SCAN gave after the learned potential's quench.", "known_error": "Against 31 measured amorphous metals it was 3% high on average, and its root-mean-square error in a change was 9%.", "g_per_cm3": 7.74}}